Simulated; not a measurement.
{"material": "amorphous Nb₃₈Ti₂₈W₁₈Zr₁₆ oxide", "nominal_atomic_percent": {"Nb": 11.28, "O": 70.33, "Ti": 8.31, "W": 5.34, "Zr": 4.75}, "how_its_cells_were_made": "The learned potential PET-MAD-S 1.6 cooled 6 melts of about 100 atoms (starting temperature 3400 to 4000 K) at 76 to 88 K/ps, with its pressure corrected to DFT's, to 45% of their starting temperature, and then to 300 K in a few ps. VASP, in r²SCAN+rVV10 without spin, then relaxed each glass's atoms and volume at 0 K. Springs kept the hot anions from pairing. So fast a quench leaves more disorder than a real glass has, and the composition may really crystallise or unmix.", "cell": "Number 3 of 6. One cell's values scatter about the glass's.", "atoms_in_the_cell": {"Nb": 12, "O": 71, "Ti": 9, "W": 5, "Zr": 4}, "structure": {"method": "A learned potential's quench, last relaxed in r²SCAN+rVV10 by our DFT code.", "cubic_cell_side_angstrom": 11.163, "positions_angstrom": {"Nb": [[4.86, 7.01, 0.15], [3.02, 6.17, 6.0], [10.61, 1.79, 8.23], [4.2, 2.38, 8.36], [1.83, 0.32, 4.45], [0.46, 5.64, 4.16], [1.2, 6.13, 11.04], [7.43, 9.54, 1.4], [9.02, 10.55, 6.54], [7.34, 3.75, 2.9], [5.6, 3.89, 10.7], [4.56, 3.1, 4.7]], "O": [[4.38, 7.11, 7.21], [7.5, 0.26, 5.86], [6.5, 5.01, 3.97], [1.43, 4.91, 5.91], [8.49, 5.08, 9.67], [5.37, 2.32, 6.32], [10.13, 0.86, 6.23], [3.18, 6.68, 10.43], [5.83, 2.45, 3.6], [6.0, 5.75, 10.49], [6.78, 7.84, 5.68], [6.72, 8.96, 2.97], [8.7, 2.06, 8.21], [10.86, 9.38, 7.23], [7.46, 7.46, 8.85], [4.22, 4.8, 5.72], [6.41, 3.56, 1.27], [10.26, 4.46, 4.7], [4.15, 4.87, 0.66], [8.71, 8.15, 1.29], [0.47, 1.44, 3.89], [5.62, 3.66, 8.78], [1.03, 7.51, 9.67], [1.17, 4.34, 2.94], [8.66, 10.49, 8.31], [10.83, 5.44, 8.3], [10.8, 9.82, 10.8], [4.81, 8.29, 9.57], [9.16, 9.12, 5.33], [2.76, 2.67, 1.54], [8.55, 6.08, 6.85], [10.63, 7.04, 5.44], [2.08, 6.68, 4.39], [6.38, 0.92, 8.3], [3.13, 10.77, 3.11], [3.05, 0.32, 0.34], [1.82, 7.81, 6.73], [0.98, 9.79, 4.5], [5.04, 10.31, 5.36], [5.65, 10.84, 1.41], [4.04, 2.75, 10.37], [2.86, 3.28, 7.63], [0.59, 2.94, 9.22], [3.72, 8.81, 0.96], [8.81, 10.89, 1.57], [2.06, 6.28, 1.52], [2.66, 1.2, 9.17], [11.13, 3.01, 6.79], [6.41, 8.39, 0.16], [3.18, 1.92, 4.57], [8.57, 4.92, 2.03], [2.41, 5.75, 8.0], [4.43, 7.66, 4.82], [7.32, 10.52, 10.39], [1.83, 0.34, 6.29], [6.96, 2.22, 10.49], [8.28, 6.9, 3.72], [8.57, 2.56, 3.77], [10.83, 6.77, 2.89], [4.14, 0.58, 7.49], [10.59, 6.2, 0.38], [0.36, 0.24, 8.55], [6.21, 9.54, 7.56], [5.23, 6.83, 1.97], [0.48, 1.24, 0.74], [3.6, 9.41, 7.28], [3.86, 4.44, 3.27], [1.61, 4.28, 11.09], [9.55, 1.11, 10.23], [1.96, 9.58, 9.07], [9.85, 7.83, 9.17]], "Ti": [[6.6, 8.85, 9.39], [10.24, 0.15, 0.46], [8.66, 7.33, 5.39], [9.41, 6.54, 1.82], [2.45, 10.99, 7.96], [0.47, 8.54, 5.81], [5.8, 0.5, 6.49], [0.04, 9.12, 9.18], [1.11, 4.41, 7.71]], "W": [[7.72, 0.98, 9.51], [2.77, 4.43, 1.88], [9.12, 6.24, 8.58], [3.91, 10.48, 1.49], [5.07, 8.73, 6.31]], "Zr": [[10.23, 2.5, 4.87], [2.95, 7.78, 8.67], [1.91, 2.13, 10.85], [6.13, 7.08, 3.73]]}}, "density": {"method": "The volume that VASP's r²SCAN+rVV10 gave after the learned potential's quench.", "known_error": "It was 4% from the measured density (root mean square) in 45 oxide glasses and dense films.", "g_per_cm3": 4.73}, "thermal_conductivity": {"method": "Calculated by the harmonic theory of Allen and Feldman, in r²SCAN+rVV10 without spin, by our plane-wave PAW DFT code. That relaxed the cell's atoms again at its volume, to 0.003 eV/Å, and found its force constants by perturbation theory, at 500 eV and Γ. They were interpolated to 4×4×4 wavevectors, with the long-ranged forces of the Born charges. A mode's diffusivity sums its couplings to the others by the heat flux, and we gave that sum's delta function a Gaussian's standard deviation of 1.1 meV, which is four spacings of the lower half of the modes. The modes have Bose–Einstein statistics, and the structure is frozen at every temperature. Anharmonicity, the long free paths of sound waves, any electrons' heat and a film's interfaces are left out.", "known_error": "It usually reads low, and it failed its check on films. For about 55 bulk oxide glasses at room temperature, it gave a median 0.8 of the measured value, and 0.65 to 1.1 for eight in ten. About a quarter of those were measured as diffusivities, which we multiplied by our own heat capacities. For 19 oxide and nitride films the median was 0.8 too, but that range was 0.5 to 1.6, and it predicted the changes between one laboratory's films no better than assuming none. In–Zn and In–Ga–Zn oxides read 0.45 to 0.75, and no oxide of Hf or Zr could be checked. Other temperatures are nearly unchecked, and the cold values can be much lower still, as Si₃N₄'s was at 100 K.", "at_300_k_w_per_m_k": 0.806, "along_x_y_and_z_at_300_k_w_per_m_k": [0.87, 0.822, 0.727], "by_temperature_w_per_m_k": {"100 K": 0.407, "150 K": 0.562, "200 K": 0.671, "250 K": 0.749, "300 K": 0.806, "400 K": 0.88, "500 K": 0.923, "600 K": 0.95}}, "dielectric_response": {"method": "Perturbation theory in r²SCAN+rVV10 by our DFT code, on a shifted 2×2×2 mesh, with the ions' part from the harmonic modes at Γ. One soft mode can dominate that part in a cell.", "known_error": "These weren't themselves checked against measurements. In 356 oxide cells both constants were a median 2% above those of a method in VASP, whose static constant erred by about 25% against measured oxides. That one was 1.6 to 1.8 times too high for five of nine films with much La or Zr, and only 0.4 to 0.6 of the four highest measured constants, those of Nb₂O₅, SrTa₂O₆, LaLuO₃ and a bismuth borate.", "electronic_dielectric_constant": 4.63, "static_dielectric_constant": 25.7, "mean_born_charges_e": {"Nb": 6.21, "O": -2.46, "Ti": 5.19, "W": 6.21, "Zr": 5.62}}, "run_times": ["r²SCAN+rVV10 relaxation, perturbation theory with a field and Allen–Feldman sums in our DFT code (101 atoms): 636 s on 16 vCPUs (AMD EPYC)."]}